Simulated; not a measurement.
{"formula": "Ba4CaAg", "space_group": "P4/mmm", "property": "plasma frequency and Fermi velocity", "method": {"name": "r²SCAN", "program": "The DFT code and BoltzTraP2 26.3.1", "known_error": "In our tests on 28 metals, its plasma frequencies missed the measured ones by 13% in the median and were mostly too high, most of all in the magnets Fe and FeSn, at 1.7 and 2.6 times the measured."}, "notes": ["BoltzTraP2 interpolated the bands from 198 irreducible k-points. The sums over the Fermi surface are at 300 K, without spin–orbit coupling. The plasma frequency is Drude's, unscreened. All electrons are taken to have one mean free path λ, which isn't calculated. Correlations that make electrons heavier are left out.", "These are the figures of the magnetic order that is given, and can change much with that order."], "values": {"plasma_frequency_eV": 1.9, "rms_fermi_velocity_1e5_m_per_s": 3.56, "resistivity_times_mean_free_path_1e-16_ohm_m2": 50.1, "lowest_plasma_frequency_eV": 0.99, "highest_plasma_frequency_eV": 2.22, "resistivity_times_mean_free_path_along_best_axis_1e-16_ohm_m2": 36.4, "resistivity_times_mean_free_path_along_worst_axis_1e-16_ohm_m2": 205}, "structure": {"cell": {"a": 4.141, "c": 17.815}, "sites": [["Ba", "2g", 0, 0, 0.3904], ["Ba", "2h", 0.5, 0.5, 0.1806], ["Ca", "1a", 0, 0, 0], ["Ag", "1d", 0.5, 0.5, 0.5]], "relaxed_in": "r²SCAN", "starting_structure": "a calculated one from the Alexandria database"}, "ground_state": {"method": "r²SCAN", "program": "dft", "energy_above_hull_meV_per_atom": null, "magnetic_order": "antiferromagnetic"}, "notes_on_the_results": {"notes": ["The plasma frequency is 2.22 eV in the ab plane and 0.99 along c, with a root mean square of 1.90. On their own k-mesh, these sums have 0.55 states per eV and atom at the Fermi level.", "The resistivity times λ is 36.4 × 10⁻¹⁶ Ω m² in the ab plane and 205 along c, with a harmonic mean of 50.1.", "The remaining notes are on the crystal's structure and ground state.", "Each spin is spread over several atoms or lies between them. The spin density's absolute value adds up to 2.51 μB per formula unit, and the moments within atomic spheres, without their signs, to 0.11. The state that counts as parallel spins has a net moment of 0.35 μB per formula unit, though part of that state's own spin density is opposed, so that its absolute value adds up to 2.18. DFT often gives a metal weak moments that the real one lacks, so this one's may not be real."]}, "run_times": {"this_property": ["r²SCAN single point with band energies, 5 runs (6 atoms, 288 k-points, spin-polarised): from 94 s (bands at 40 k-points) to 4.9 min (bands at 320 k-points) on 4 vCPUs (Intel Xeon), summing to 15 min.", "BoltzTraP2, band interpolation and Boltzmann transport, 3 runs (6 atoms, 12 bands): from 4 s (40 irreducible k-points) to 5 s (198 irreducible k-points) on 4 vCPUs (AMD EPYC), summing to 14 s.", "Together these used 63 vCPU-minutes."]}}